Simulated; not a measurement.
{"formula": "YMnW2O8", "space_group": "P-1", "property": "altermagnetism and spin splitting", "method": {"name": "r²SCAN+U (U = 1.7 eV on Mn and 3 eV on W)", "program": "dft", "known_error": "Its classing of a given order agreed with a second analysis for all 137 antiferromagnets in our tests, so it is as sure as the calculated order and structure."}, "notes": ["The values leave out spin–orbit coupling.", "The remaining notes are on the crystal's structure and ground state.", "The gap in r²SCAN+U may be too narrow, but a U on Mo or W can also open a gap in a crystal that is really a metal.", "The magnetic orders were compared without spin–orbit coupling, which is strong on W, and can change which is lowest.", "r²SCAN+U can choose the wrong magnetic order, or give one to a crystal that really has none."], "caution": "The crystal's structure or ground state is in some doubt; see the notes after the results.", "values": {"is_altermagnet": false, "largest_spin_moment_within_a_sphere_μB": 4.14}, "structure": {"cell": {"a": 5.066, "b": 5.728, "c": 10.085, "alpha": 91.88, "beta": 94.62, "gamma": 91.03}, "sites": [["Y", "2i", 0.2226, 0.2945, 0.2383], ["Mn", "2i", 0.2521, 0.2848, 0.7647], ["W", "2i", 0.2493, 0.8168, 0.0091], ["W", "2i", 0.2512, 0.8185, 0.4961], ["O", "2i", 0.0258, 0.0561, 0.8808], ["O", "2i", 0.0429, 0.1036, 0.4028], ["O", "2i", 0.0876, 0.6241, 0.3716], ["O", "2i", 0.1329, 0.5865, 0.8788], ["O", "2i", 0.3789, 0.6238, 0.1425], ["O", "2i", 0.4025, 0.6289, 0.6142], ["O", "2i", 0.4599, 0.1066, 0.1006], ["O", "2i", 0.4621, 0.0986, 0.6067]], "relaxed_in": "r²SCAN+U (U = 1.7 eV on Mn and 3 eV on W)", "starting_structure": "a calculated one from the Materials Project"}, "ground_state": {"method": "r²SCAN+U", "program": "dft", "energy_above_hull_meV_per_atom": 31, "magnetic_order": "antiferromagnetic"}, "notes_on_the_results": {"notes": ["In the calculated order, spins are parallel out to 3.29 Å, and opposed in all of the W1–W1 pairs at 3.31 Å and in all of the Mn–W1 pairs at 3.34 Å. An element's sites are numbered as they come in the structure. The real crystal's pattern can be another.", "It isn't an altermagnet, since a translation takes one spin's atoms to the other's, which makes the two spins' bands the same at every k-point. None of the orders that were searched is one.", "The remaining notes are on the crystal's structure and ground state.", "In rougher runs, whose k-points may differ, another magnetic order lies only 3.4 meV per magnetic atom above the one that is given, and has a gap in r²SCAN+U that is about 0.3 eV narrower.", "A U works against bonds between atoms of Mo or W, and favours moments in their place. In this crystal, atoms of Mo or W have moments, and their polyhedra share edges or faces. Not all such neighbours really bond. But if these do, their moments, their couplings and the gap may be false, and a form with shorter bonds may be more stable. An oxide may also seem much more stable than it is: of 36 with such moments, the U lowered the energy above the hull in 28, and by over 100 meV per atom in 11."]}}